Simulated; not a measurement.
{"formula": "MnAu4Zn2", "space_group": "I4/mmm", "property": "altermagnetism and spin splitting", "method": {"name": "r²SCAN", "program": "dft", "known_error": "Its classing of a given order agreed with a second analysis for all 137 antiferromagnets in our tests, so it is as sure as the calculated order and structure."}, "notes": ["In the calculated order, spins are opposed in all of the Mn–Mn pairs at 5.46 Å and in none at 5.81 Å. The real crystal's pattern can be another.", "The values leave out spin–orbit coupling.", "The remaining notes are on the crystal's structure and ground state.", "r²SCAN can give a metal moments that are too large, or that the real one lacks, and can choose the wrong order."], "structure": {"cell": {"a": 5.808, "c": 7.208}, "sites": [["Mn", "2a", 0, 0, 0], ["Au", "8f", 0.25, 0.25, 0.25], ["Zn", "4c", 0, 0.5, 0]], "relaxed_in": "r²SCAN", "starting_structure": "a calculated one from the Alexandria database"}, "values": {"is_altermagnet": false, "largest_spin_moment_within_a_sphere_μB": 4.12}, "ground_state": {"method": "r²SCAN", "program": "dft", "energy_above_hull_meV_per_atom": 77, "magnetic_order": "antiferromagnetic"}, "notes_on_the_results": {"notes": ["It isn't an altermagnet, since a translation takes one spin's atoms to the other's, which makes the two spins' bands the same at every k-point. None of the orders that were searched is one."]}}